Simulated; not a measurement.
{"formula": "HC(NH2)2SnI3", "space_group": "Amm2", "property": "lattice thermal conductivity", "of": {"temperature_K": 300}, "method": {"name": "harmonic phonons by finite displacements in r²SCAN", "program": "Our DFT code for the forces and phonopy 4.13 for the interpolation, with our own scripts for the force constants and sums", "known_error": "In our tests of r²SCAN, 11 of 136 crystals with a measured structure had an imaginary mode, and in 7 crystals whose lowest mode was at 20i to 73i cm⁻¹, VASP's lay within 9 cm⁻¹ of it."}, "notes": ["Wavevectors q are in the reciprocal axes of the conventional cell.", "The values leave out spin–orbit coupling.", "The remaining notes are on the crystal's structure and ground state.", "With spin–orbit coupling a gap in r²SCAN is usually too narrow, so it needn't be nearer the real one than the gap without."], "caution": "Some of these results are doubtful; see the notes after them.", "values": {"conductivity_W_per_m_K": null}, "structure": {"cell": {"a": 6.483, "b": 8.69, "c": 9.141}, "sites": [["Sn", "2a", 0, 0, 0], ["C", "2b", 0.5, 0, 0.475], ["N", "4c", 0.3226, 0, 0.5421], ["H", "2b", 0.5, 0, 0.3562], ["H", "4c", 0.1925, 0, 0.4817], ["H", "4c", 0.3104, 0, 0.6525], ["I", "2b", 0.5, 0, -0.015], ["I", "4d", 0, 0.2431, 0.2781]], "relaxed_in": "r²SCAN", "starting_structure": "a calculated one from the Materials Project"}, "ground_state": {"method": "r²SCAN", "program": "our DFT code", "energy_above_hull_meV_per_atom": 58, "magnetic_order": "none"}, "notes_on_the_results": {"notes": ["No conductivity was calculated, since the Boltzmann equation needs every phonon to be real.", "There are imaginary modes at 6 of the 6 wavevectors that were calculated. The lowest calculated mode is 153i cm⁻¹ at the zone-boundary point q = (0, 0, 1). It has 53% of its kinetic energy on N and 47% on H, and moves the atoms mostly along b. H moves furthest. So the crystal would distort at 0 K, unless zero-point motion prevents it. Heat can make such a structure stable, which harmonic phonons can't show.", "The remaining notes are on the crystal's structure and ground state.", "At its size, the gap in r²SCAN is typically 20 to 40% too narrow, by our tests, and can be under half the real one."]}, "run_times": {"this_property": ["Our DFT code, r²SCAN single point (12 atoms, 256 k-points): 32 s on 4 vCPUs (AMD EPYC).", "Our DFT code, r²SCAN single point, 100 runs: from 13 s (12 atoms, 256 k-points) to 36 s (24 atoms, 128 k-points) on 16 vCPUs (AMD EPYC), summing to 43 min.", "Our DFT code, r²SCAN DFPT permittivity and Born charges with their ground state (12 atoms, 96 k-points, 10×10×10 k-mesh for the density and further k-points of its own for the field's response): 3.5 min on 16 vCPUs (AMD EPYC).", "phonopy, phonon spectrum and thermal properties from given force constants (12 atoms): 3 s on 4 vCPUs (AMD EPYC).", "phonopy, phonon density of states from given force constants (12 atoms): 2 s on 4 vCPUs (AMD EPYC).", "Together these used 12 vCPU-hours."]}}